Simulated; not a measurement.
{"formula": "Na2CeNiF8", "space_group": "P-1", "property": "band gap", "method": {"name": "HSE06, without phonons or spin–orbit coupling", "program": "dft", "known_error": "In our tests on 44 magnetic insulators of 3d metals, HSE06 missed the measured gap, mostly an edge of absorption, by 0.7 eV on average, and was usually too wide."}, "notes": ["Whether the gap is direct is judged in the zone of the magnetic cell, which is twice as large as the crystal's primitive cell and folds its bands.", "Excitations within a partly filled d shell can absorb light far below this gap.", "The remaining notes are on the crystal's structure and ground state.", "r²SCAN+U can choose the wrong magnetic order, or give one to a crystal that really has none."], "structure": {"cell": {"a": 3.703, "b": 5.32, "c": 7.941, "alpha": 86.75, "beta": 89.84, "gamma": 89}, "sites": [["Na", "2i", 0.4975, 0.4606, 0.2881], ["Ce", "1a", 0, 0, 0], ["Ni", "1b", 0, 0, 0.5], ["F", "2i", 0.0079, 0.3182, 0.8192], ["F", "2i", 0.0078, 0.155, 0.2704], ["F", "2i", 0.4489, 0.7787, 0.464], ["F", "2i", 0.5005, 0.7704, 0.9532]], "relaxed_in": "r²SCAN+U (U = 1 eV on Ce and 2.4 eV on Ni)", "starting_structure": "a calculated one from the Alexandria database"}, "values": {"band_gap_eV": 3.0, "gap_type": "direct", "least_direct_gap_eV": 3.0, "sizes_of_the_largest_moments_within_atomic_spheres_μB": {"Ni": 1.75}}, "ground_state": {"method": "r²SCAN+U", "program": "dft", "energy_above_hull_meV_per_atom": 90, "band_gap_eV": 1.63, "magnetic_order": "antiferromagnetic"}, "run_times": {"this_property": ["HSE06 single point with band energies (24 atoms, 24 k-points, bands at 4 k-points, spin-polarised): 7.8 min on 16 vCPUs (Intel Xeon)."]}}